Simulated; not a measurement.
{"formula": "PbS", "space_group": "Fm-3m", "property": "relaxed structure and ground state", "method": {"name": "OFR2", "program": "VASP 6.6.1", "in_general": "The crystal is relaxed with density functional theory in VASP, a plane-wave PAW code, using OFR2, a meta-GGA functional that takes the density's Laplacian in place of the orbitals' kinetic energy, with spin. DFT starts from a learned potential's guess (PET-MAD or PET-OMat) where that lies near the starting structure, and from the starting structure too where the guess goes far. A few collinear magnetic orders are tried wherever a moment survives, and the relaxation keeps the starting symmetry unless such an order lowers it. All this is at 0 K, for perfectly ordered crystals, without zero-point energy, spin–orbit coupling, a Hubbard U or long-range dispersion forces. VASP gives the energies, forces and stresses, and our own optimiser moves the atoms and the cell, with the stress corrected for the finite cutoff. In our tests 14 of 17 magnets with up to four atoms gave a result, for 4 to 38 core-hours each, and most larger ones hadn't after three hours on 16 CPUs. Its stress missed its energy's slope by enough to move the volumes of elemental H, Mn and Fe by 4 to 5%, and its forces on Zr were noisy by up to 0.08 eV/Å. Two elements that it doesn't take here converged in it to energies that seem too low by over 0.1 eV per atom, and a compound could do the same.", "caveats": ["Spin–orbit coupling, which is left out, may narrow or close this gap. In our tests on 186 insulators with lead, pooled over methods from PBE and r²SCAN to hybrids and G₀W₀, it took 0.3 eV off the gap in the median, and up to 1.4.", "In our tests this functional took one or more elements, which it isn't run on, to energies that seem too low by over 0.1 eV per atom. A compound could do the same."]}, "values": {"volume_Å3_per_atom": 25.83, "density_g_per_cm3": 7.69, "formation_energy_eV_per_atom": -0.62, "band_gap_eV": 0.43, "least_direct_gap_eV": 0.43, "magnetic_order": "none"}, "structure": {"cell": {"a": 5.912}, "sites": [["Pb", "4a", 0, 0, 0], ["S", "4b", 0.5, 0.5, 0.5]], "relaxed_in": "OFR2", "starting_structure": "a measured one from the Crystallography Open Database", "before_relaxation": {"space_group": "Fm-3m", "cell": {"a": 5.93}, "sites": [["Pb", "4a", 0, 0, 0], ["S", "4b", 0.5, 0.5, 0.5]]}}, "measured": ["Measured at 250 K: a = 5.930 Å (Noda et al., Acta Crystallographica C, 1987; COD 9013402). The relaxed volume is 0.9% smaller."], "notes_on_the_results": {"notes": ["Relaxed PbS: space group Fm-3m, 2 atoms in the primitive cell, 25.83 Å³ per atom, 7.69 g/cm³", "Neighbours: Pb has 6 S at 2.96 Å [PbS₆ octahedron]. S has 6 Pb at 2.96 Å.", "Formation energy: −0.620 eV per atom, from fcc Pb (space group Fm-3m) and orthorhombic S₈ (space group Fddd).", "Magnetism: no moments survive from a start with parallel spins.", "Band gap (OFR2): 0.43 eV, direct, at L. Spin–orbit coupling, which is left out, may narrow or close this gap. In our tests on 186 insulators with lead, pooled over methods from PBE and r²SCAN to hybrids and G₀W₀, it took 0.3 eV off the gap in the median, and up to 1.4."]}, "run_times": {"this_calculation": ["VASP, OFR2 single point, 2 runs (2 atoms): 21 s (5×5×5 k-mesh, spin-polarised, light settings) and 24 s (7×7×7 k-mesh) on 4 vCPUs (Intel Xeon).", "The learned potential PET-OMat, finite-difference Hessian to precondition DFT's relaxation (2 atoms): 9 s on 4 vCPUs (AMD EPYC).", "VASP, OFR2 relaxation (2 atoms, 5×5×5 k-mesh, 3 steps): 55 s on 4 vCPUs (Intel Xeon).", "VASP, OFR2 single point with band energies (2 atoms, 7×7×7 k-mesh, bands at 109 k-points): 59 s on 4 vCPUs (Intel Xeon).", "Together these used 11 vCPU-minutes."]}}